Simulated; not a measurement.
{"formula": "SrGeV2O8", "space_group": "C2/c", "property": "electric field gradients and quadrupole couplings", "method": {"name": "r²SCAN", "program": "dft", "known_error": "In our tests on 74 crystals, 83 quadrupole couplings of various elements lay typically 10% from the measured ones, and within 25% four times in five, though small ones can be far off."}, "notes": ["The gradients are for atoms at rest. Vzz is the tensor's principal value of largest size. A coupling is the size of eQVzz/h, for the isotope's tabulated quadrupole moment Q (Stone, IAEA, INDC(NDS)-0833, 2021). A site's number counts its element's sites in the structure's order.", "The remaining notes are on the crystal's structure and ground state.", "In our tests on thirteen oxides of pentavalent V, the gap in r²SCAN was from 13% narrower than the measured one to 30% wider, and more often wider."], "structure": {"cell": {"a": 16.304, "b": 5.492, "c": 8.427, "beta": 119.12}, "sites": [["Sr", "4e", 0, 0.669, 0.25], ["Ge", "4c", 0.25, 0.25, 0], ["V", "8f", 0.1469, 0.2305, 0.2655], ["O", "8f", 0.0405, 0.28, 0.0954], ["O", "8f", 0.1444, 0.0536, 0.8613], ["O", "8f", 0.1686, 0.4755, 0.414], ["O", "8f", 0.2274, 0.225, 0.1954]], "relaxed_in": "r²SCAN", "starting_structure": "a guess, made by putting other elements into another crystal's structure, and relaxing or resizing it with learned potentials"}, "values": {"sites": {"Sr": {"Vzz_1e21_V_per_m2": -5.8, "asymmetry": 0.3, "isotope": "87Sr", "quadrupole_coupling_size_MHz": 42.8, "highest_NQR_line_MHz": 7.08}, "Ge": {"Vzz_1e21_V_per_m2": 2.5, "asymmetry": 0.28, "isotope": "73Ge", "quadrupole_coupling_size_MHz": 11.8, "highest_NQR_line_MHz": 1.96}, "V": {"Vzz_1e21_V_per_m2": 1.48, "asymmetry": 0.71, "Vzz_axis": "at 43° to its shortest bond (to O)", "isotope": "51V", "quadrupole_coupling_size_MHz": 1.86, "highest_NQR_line_MHz": 0.378}, "O1": {"Vzz_1e21_V_per_m2": 0.7, "asymmetry": 0.74, "isotope": "17O", "quadrupole_coupling_size_MHz": 0.435, "highest_NQR_line_MHz": 0.12}, "O2": {"Vzz_1e21_V_per_m2": 6.72, "asymmetry": 0.36, "isotope": "17O", "quadrupole_coupling_size_MHz": 4.16, "highest_NQR_line_MHz": 1.22}, "O3": {"Vzz_1e21_V_per_m2": 6.91, "asymmetry": 0.17, "isotope": "17O", "quadrupole_coupling_size_MHz": 4.28, "highest_NQR_line_MHz": 1.28}, "O4": {"Vzz_1e21_V_per_m2": 6.15, "asymmetry": 0.16, "isotope": "17O", "quadrupole_coupling_size_MHz": 3.8, "highest_NQR_line_MHz": 1.14}}}, "ground_state": {"method": "r²SCAN", "program": "dft", "energy_above_hull_meV_per_atom": 0, "magnetic_order": "none"}, "notes_on_the_results": {"notes": ["By Löwdin's projections, V's d orbitals hold 3.25 electrons, and dxy + dx²−y² − (dxz + dyz)/2 − dz² is −0.02, with z along the axis of Vzz. These counts move charge from anions to cations, so they compare only between sites with like neighbours, and to about 0.03 electron. A positive imbalance makes Vzz more positive, but uneven p orbitals, which aren't counted, often outweigh it."]}, "run_times": {"this_property": ["r²SCAN single point with electric field gradients (24 atoms, 120 k-points): 10 s on 16 vCPUs (AMD EPYC).", "r²SCAN single point (24 atoms, 120 k-points): 13 s on 16 vCPUs (AMD EPYC).", "Together these used 6.1 vCPU-minutes."]}}